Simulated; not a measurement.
{"formula": "BaTe2", "space_group": "Pnma", "property": "electric field gradients and quadrupole couplings", "method": {"name": "r²SCAN+rVV10", "program": "dft", "known_error": "In our tests on 74 crystals, 83 quadrupole couplings of various elements lay typically 10% from the measured ones, and within 25% four times in five, though small ones can be far off."}, "notes": ["The gradients are for atoms at rest. Vzz is the tensor's principal value of largest size. A coupling is the size of eQVzz/h, for the isotope's tabulated quadrupole moment Q (Stone, IAEA, INDC(NDS)-0833, 2021). A site's number counts its element's sites in the structure's order.", "Spin–orbit coupling is left out, which can move the gradients at and beside Te. In our tests it moved some heavy elements' by next to nothing, and Bi's in Bi₂Se₃ by over half.", "The remaining notes are on the crystal's structure and ground state.", "Without spin–orbit coupling, a narrow gap in r²SCAN+rVV10 of a compound of Sb, Te, Hg or Tl can be too wide as well as too narrow.", "With spin–orbit coupling a gap in r²SCAN+rVV10 is usually too narrow, so it needn't be nearer the real one than the gap without."], "caution": "Some of these results are doubtful; see the notes after them.", "structure": {"cell": {"a": 8.28, "b": 4.543, "c": 11.625}, "sites": [["Ba", "4c", 0.1851, 0.25, 0.1484], ["Te", "4c", 0.1018, 0.25, 0.455], ["Te", "4c", 0.1359, 0.25, 0.8416]], "relaxed_in": "r²SCAN+rVV10", "starting_structure": "a calculated one from the Alexandria database"}, "values": {"sites": {"Ba": {"Vzz_1e21_V_per_m2": -2.33, "asymmetry": 0.28, "Vzz_axis": "at 69° to its shortest bond (to Te)", "isotope": "137Ba", "quadrupole_coupling_size_MHz": 13.3, "highest_NQR_line_MHz": 6.72}, "Te1": {"Vzz_1e21_V_per_m2": -68.4, "asymmetry": 0.17}, "Te2": {"Vzz_1e21_V_per_m2": -13.9, "asymmetry": 0.85}}}, "ground_state": {"method": "r²SCAN+rVV10", "program": "dft", "energy_above_hull_meV_per_atom": 6, "magnetic_order": "none"}, "notes_on_the_results": {"notes": ["Where the asymmetry is near 1, Vzz's sign and axis say little.", "The remaining notes are on the crystal's structure and ground state.", "The crystal lies 6 meV per atom above another structure of this formula, one from the Materials Project in space group I4/mcm."]}, "run_times": {"this_property": ["r²SCAN+rVV10 single point with electric field gradients (12 atoms, 96 k-points): 25 s on 4 vCPUs (AMD EPYC)."]}}